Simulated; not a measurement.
{"formula": "Sr10Mg5W4MoO30", "space_group": "P-1", "property": "orbital make-up of the electronic states", "method": {"name": "r²SCAN, with Löwdin's projections of the states", "program": "our DFT code", "known_error": "In our tests on 61 crystals, our DFT code and VASP agreed within 0.05 eV on a centre and 1 point on a share nine times in ten, but another choice of orbitals often changes a share by 10 to 60% of itself, and typically moves a centre by 0.1 eV, or by 0.3 for an early metal's d and 0.7 for a metal's p."}, "notes": ["Our DFT code projects the states on free atoms' orbitals, made orthogonal by Löwdin's method, and our own script averages over energy, so counts and shares are approximate.", "A shell's centre is the mean energy of the middle 80% of its filled states, over all its element's atoms, and its marks are the means around their 10% and 90% points. Its count includes its share of the bonds, so a formally empty shell has one too.", "What a shell has below the lowest energy that is counted, as in the 2s bands of N, O and F, is left out, so its count can be short.", "Energies are from the valence-band top, and states are counted down to −12 eV. A shell may have gaps between its marks, so its centre is a mean and needn't be a level. Weight in a distant band can pull a mark far out, and the centre too.", "The shares of the highest filled and the lowest empty state are means over any states that are degenerate with them. Those within 0.3 eV can differ, since a flatter band nearby can outweigh that state.", "The rest of the states lies in shells that aren't named, such as most elements' outer s, or in no orbital, as between the atoms. Most metals' empty p shells aren't projected on, so their neighbours' counts and shares take in part of that weight.", "The empty d shell of Sr is projected on for the shares, and not for the counts.", "The d shell of Sr is wide enough to take in part of the neighbours' states, so its weight in the filled states can be too high.", "These states are calculated without spin–orbit coupling, which would split W 5d.", "The remaining notes are on the crystal's structure and ground state.", "The gap in r²SCAN is typically 20 to 30% too narrow, by our tests."], "values": {"filled_shells": {"W 5d": {"electrons_per_atom": 3.1, "centre_eV": -4.17, "lower_mark_eV": -4.9, "upper_mark_eV": -3.4}, "Mo 4d": {"electrons_per_atom": 3.3, "centre_eV": -4.18, "lower_mark_eV": -4.9, "upper_mark_eV": -3.4}, "O 2p": {"electrons_per_atom": 5.1, "centre_eV": -2.05, "lower_mark_eV": -4.4, "upper_mark_eV": -0.4}}, "shares_within_0.3_eV_of_the_valence_band_top_percent": {"O 2p": 97, "Sr 4d": 2, "the rest": 1}, "shares_within_0.3_eV_of_the_conduction_band_bottom_percent": {"Mo 4d": 58, "O 2p": 28, "Sr 4d": 6, "W 5d": 3, "the rest": 5}, "shares_of_the_highest_filled_state_percent": {"O 2p": 98, "Sr 4d": 2, "the rest": 1}, "shares_of_the_lowest_empty_state_percent": {"Mo 4d": 61, "O 2p": 22, "Sr 4d": 8, "W 5d": 3, "the rest": 5}}, "structure": {"cell": {"a": 5.57, "b": 5.598, "c": 23.02, "alpha": 89.6, "beta": 83.1, "gamma": 60.28}, "sites": [["Sr", "2i", 0.0988, 0.4509, 0.3505], ["Sr", "2i", 0.1007, 0.9494, 0.8501], ["Sr", "2i", 0.2997, 0.8506, 0.5492], ["Sr", "2i", 0.3007, 0.3493, 0.0502], ["Sr", "2i", 0.4993, 0.2508, 0.7498], ["Mg", "1a", 0, 0, 0], ["Mg", "2i", 0.1999, 0.4, 0.2002], ["Mg", "2i", 0.3996, 0.8002, 0.3998], ["W", "2i", 0.2001, 0.8999, 0.6999], ["W", "2i", 0.4, 0.3, 0.8999], ["Mo", "1g", 0, 0.5, 0.5], ["O", "2i", 0.0116, 0.2427, 0.7463], ["O", "2i", 0.0398, 0.2142, 0.2577], ["O", "2i", 0.0591, 0.9372, 0.3557], ["O", "2i", 0.1403, 0.4628, 0.8444], ["O", "2i", 0.1604, 0.1856, 0.9425], ["O", "2i", 0.1866, 0.158, 0.4535], ["O", "2i", 0.2113, 0.6428, 0.9464], ["O", "2i", 0.2388, 0.6139, 0.4572], ["O", "2i", 0.2615, 0.3362, 0.555], ["O", "2i", 0.3403, 0.8626, 0.0445], ["O", "2i", 0.3604, 0.5856, 0.1426], ["O", "2i", 0.3884, 0.5571, 0.6534], ["O", "2i", 0.4114, 0.0427, 0.1465], ["O", "2i", 0.4402, 0.0139, 0.6573], ["O", "2i", 0.4596, 0.7373, 0.7554]], "relaxed_in": "r²SCAN", "starting_structure": "a calculated one from the Materials Project"}, "ground_state": {"method": "r²SCAN", "program": "our DFT code", "energy_above_hull_meV_per_atom": 0, "magnetic_order": "none"}, "run_times": {"this_property": ["Our DFT code, r²SCAN single point with density of states, 2 runs (50 atoms, 90 k-points, 432-point k-mesh for the density of states): 25 to 33 min each on 16 vCPUs (Intel Xeon).", "Of these, the runs added for the analysis of the shells (methods run: r²SCAN) used 6.7 vCPU-hours.", "Of these, the runs added for the analysis of the band edges (methods run: r²SCAN) used 8.9 vCPU-hours.", "A calculation may also rest on runs that weren't added for it."]}}